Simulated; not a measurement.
{"formula": "Zr3TiIn2", "space_group": "Cmmm", "property": "plasma frequency and Fermi velocity", "method": {"name": "r²SCAN", "program": "The DFT code and BoltzTraP2 26.3.1", "known_error": "In our tests on 28 metals, its plasma frequencies missed the measured ones by 13% in the median and were mostly too high, most of all in the magnets Fe and FeSn, at 1.7 and 2.6 times the measured."}, "notes": ["BoltzTraP2 interpolated the bands from 941 irreducible k-points. The sums over the Fermi surface are at 300 K, without spin–orbit coupling. The plasma frequency is Drude's, unscreened. All electrons are taken to have one mean free path λ, which isn't calculated. Correlations that make electrons heavier are left out."], "values": {"plasma_frequency_eV": 2.24, "rms_fermi_velocity_1e5_m_per_s": 2.34, "resistivity_times_mean_free_path_1e-16_ohm_m2": 24.9, "lowest_plasma_frequency_eV": 1.98, "highest_plasma_frequency_eV": 2.44, "resistivity_times_mean_free_path_along_best_axis_1e-16_ohm_m2": 21.7, "resistivity_times_mean_free_path_along_worst_axis_1e-16_ohm_m2": 30.4}, "structure": {"cell": {"a": 4.286, "b": 13.525, "c": 8.908}, "sites": [["Zr", "4k", 0, 0, 0.2485], ["Zr", "8n", 0, 0.3321, 0.2357], ["Ti", "4i", 0, 0.1747, 0], ["In", "2b", 0.5, 0, 0], ["In", "2c", 0.5, 0, 0.5], ["In", "4j", 0, 0.1691, 0.5]], "relaxed_in": "r²SCAN", "starting_structure": "a calculated one from the Alexandria database"}, "ground_state": {"method": "r²SCAN", "program": "dft", "energy_above_hull_meV_per_atom": 44, "magnetic_order": "none"}, "notes_on_the_results": {"notes": ["The plasma frequency is 2.44 eV along a, 2.29 along b and 1.98 along c, with a root mean square of 2.24. On their own k-mesh, these sums have 0.76 states per eV and atom at the Fermi level.", "The resistivity times λ is 21.7 × 10⁻¹⁶ Ω m² along a, 24.1 along b and 30.4 along c, with a harmonic mean of 24.9."]}, "run_times": {"this_property": ["r²SCAN single point with band energies, 7 runs (12 atoms, 162 k-points): from 9 s (bands at 66 k-points) to 43 s (bands at 941 k-points) on 16 vCPUs (AMD EPYC), summing to 2.5 min.", "BoltzTraP2, band interpolation and Boltzmann transport, 4 runs (12 atoms, 9 bands): from 3 s (66 irreducible k-points) to 6 s (941 irreducible k-points) on 4 vCPUs, summing to 16 s.", "Together these used 42 vCPU-minutes."]}}